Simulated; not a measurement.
{"formula": "LaIrAuAl5", "space_group": "Imm2", "property": "relaxed structure and formation energy", "method": {"name": "r²SCAN", "program": "dft", "known_error": "On alloys and other crystals with few anions or none in our tests, it missed measured formation enthalpies by 0.05 eV per atom and volumes by 1.5% on average. Its competing phases and elements may have used any of our builds. Put on one zero, their energies agreed within 0.13 meV per atom in nine of ten, but about one magnetic run in fifty ended in another state."}, "notes": ["A learned potential took the relaxation's first steps, and DFT finished it. No distortion of lower symmetry was looked for, except any that an order of spins or orbitals brings, so the crystal may be unstable against one.", "The values with spin–orbit coupling rest on a further run, with no atom moved. All the others leave it out.", "The hull is built from a list of measured and predicted phases of these elements, in the same method. Most of those were relaxed by a learned potential and then loosely by DFT, which in a few left the potential's cell as it was.", "In our tests the cohesive energies of 22 transition metals missed by 0.4 eV per atom on average, and a compound carries its elements' errors in proportion.", "The states at the Fermi level are averaged over about 0.1 eV.", "A label such as Al1 counts that element's sites, in the structure's order.", "The formation energy is relative to double hcp La, fcc Ir, fcc Au and fcc Al.", "Our list of phases has no other structure of this formula, so none was compared."], "structure": {"cell": {"a": 4.137, "b": 7.321, "c": 9.987}, "sites": [["La", "2a", 0, 0, 0], ["Ir", "2b", 0, 0.5, 0.2397], ["Au", "2b", 0, 0.5, 0.7565], ["Al", "2b", 0, 0.5, 0.0026], ["Al", "4d", 0, 0.1806, 0.6579], ["Al", "4d", 0, 0.1964, 0.3524]], "relaxed_in": "r²SCAN", "before_relaxation": {"source": "a calculated one from the Open Quantum Materials Database", "space_group": "Imm2", "cell": {"a": 4.145, "b": 7.367, "c": 10.016}, "sites": [["La", "2a", 0, 0, 0], ["Ir", "2b", 0, 0.5, 0.2411], ["Au", "2b", 0, 0.5, 0.7551], ["Al", "2b", 0, 0.5, 0.0026], ["Al", "4d", 0, 0.1813, 0.6567], ["Al", "4d", 0, 0.198, 0.356]]}}, "values": {"formation_energy_eV_per_atom": -0.734, "energy_above_hull_meV_per_atom": 53, "cohesive_energy_eV_per_atom": 4.79, "band_gap_eV": 0.0, "states_at_fermi_level_per_eV_per_atom": 0.29, "unenhanced_sommerfeld_coefficient_mJ_per_K2_per_mol_of_atoms": 0.68, "density_g_per_cm3": 7.28, "volume_Å3_per_atom": 18.91, "magnetic_order": "none", "formation_energy_with_spin_orbit_eV_per_atom": -0.743, "band_gap_with_spin_orbit_eV": 0.0, "states_at_fermi_level_with_spin_orbit_per_eV_per_atom": 0.29, "dimensions_of_bonding": 3, "is_polar": true, "nearest_neighbours_Å": {"Ir–Al": 2.37, "Au–Al": 2.46, "La–Au": 3.29}, "neighbours": {"La": "2 Au at 3.29 Å, 2 Ir at 3.32 Å and 12 Al (4 at 3.38, 4 at 3.50 and 4 at 3.66 Å)", "Ir": "7 Al (1 at 2.37, 2 at 2.49 and 4 at 2.59 Å) and 2 La at 3.32 Å", "Au": "7 Al (1 at 2.46, 2 at 2.54 and 4 at 2.70 Å) and 2 La at 3.29 Å", "Al1": "1 Ir at 2.37 Å, 1 Au at 2.46 Å (Ir–Al–Au 180°), 8 Al (4 at 2.90 and 4 at 2.93 Å) and 2 La at 3.66 Å", "Al2": "1 Au at 2.54 Å, 2 Ir at 2.59 Å, 6 Al at 2.64 to 3.05 Å and 3 La (2 at 3.50 and 1 at 3.66 Å)", "Al3": "1 Ir at 2.49 Å, 2 Au at 2.70 Å, 6 Al at 2.88 to 3.05 Å and 2 La at 3.38 Å"}, "lowest_mixture_of_other_formulas": [{"formula": "LaAuAl3", "space_group": "I4mm", "share_of_atoms": 0.351, "formation_energy_eV_per_atom": -0.721, "structure_is_from": "the Materials Project"}, {"formula": "Ir2Al5", "space_group": "P6_3/mmc", "share_of_atoms": 0.277, "formation_energy_eV_per_atom": -0.814, "structure_is_by_analogy": true}, {"formula": "La2Ir3Al9", "space_group": "Cmcm", "share_of_atoms": 0.213, "formation_energy_eV_per_atom": -0.887, "structure_is_from": "the Materials Project"}, {"formula": "La4Au9Al13", "space_group": "P-6m2", "share_of_atoms": 0.159, "formation_energy_eV_per_atom": -0.749, "structure_is_by_analogy": true}], "energy_above_that_mixture_meV_per_atom": 53}, "notes_on_the_results": {"notes": ["No lower state came from starting with parallel spins."]}, "run_times": {"relaxation_and_ground_state": ["The learned potential PET-MAD, first guess at the structure, which DFT may not use (8 atoms): 12 s on 4 vCPUs (AMD EPYC).", "r²SCAN single point, 5 runs (8 atoms): from 8 s (72 k-points, spin-polarised) to 23 s (288 k-points, spin-polarised, light settings) on 4 vCPUs (AMD EPYC), summing to 72 s.", "r²SCAN relaxation (8 atoms, 288 k-points, 5 steps): 9 s on 16 vCPUs (AMD EPYC).", "r²SCAN single point with band energies (8 atoms, 288 k-points, bands at 244 k-points): 10 s on 16 vCPUs (AMD EPYC).", "r²SCAN single point with density of states (8 atoms, 135 k-points, 1,080-point k-mesh for the density of states): 18 s on 4 vCPUs (AMD EPYC).", "r²SCAN+SOC single point with density of states (8 atoms, 135 k-points, 1,080-point k-mesh for the density of states): 23 s on 16 vCPUs (AMD EPYC).", "Together these used 18 vCPU-minutes."]}}